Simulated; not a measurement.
{"formula": "Ag6MnGeS8", "space_group": "F-43m", "property": "band gap", "method": {"name": "HSE06, without phonons or spin–orbit coupling", "program": "dft", "known_error": "In our tests HSE06 left no gap in two magnets that are measured to have one of about 1 eV or more."}, "notes": ["The calculation keeps the crystal's symmetry, so it could miss a gap that needs orbitals or charges to order, or atoms to pair.", "The remaining notes are on the crystal's structure and ground state.", "Without a U, r²SCAN can turn an insulating sulfide or selenide with moments into a metal, as r²SCAN did GaV₄S₈ in our tests, though most such metals had no gap in HSE06 either.", "r²SCAN can give a metal moments that are too large, or that the real one lacks, and can choose the wrong order."], "values": {"band_gap_eV": 0.0}, "structure": {"cell": {"a": 11.213}, "sites": [["Ag", "24f", 0.2439, 0, 0], ["Mn", "4c", 0.25, 0.25, 0.25], ["Ge", "4d", 0.75, 0.75, 0.75], ["S", "16e", 0.1386, 0.1386, 0.1386], ["S", "16e", 0.6352, 0.6352, 0.6352]], "relaxed_in": "r²SCAN", "starting_structure": "a calculated one, made by putting other elements into a structure from the Materials Project or the Crystallography Open Database and relaxing it with the learned potential PET-OMat"}, "ground_state": {"method": "r²SCAN", "program": "dft", "energy_above_hull_meV_per_atom": 82, "band_gap_eV": 0.0, "magnetic_order": "ferromagnetic"}, "notes_on_the_results": {"notes": ["It isn't counted as a half-metal in HSE06: the minority spin has a gap of 1.92 eV, but the Fermi level lies at or beyond its lower edge."]}, "run_times": {"this_property": ["HSE06 single point with band energies (16 atoms, 50 k-points, bands at 7 k-points, spin-polarised): 12 min on 16 vCPUs (AMD EPYC).", "HSE06 single point with band energies (16 atoms, 50 k-points, bands at 7 k-points, spin-polarised): 5.6 min on 32 vCPUs (AMD EPYC).", "PBEsol+U single point, 2 runs (16 atoms, 2×2×2 k-mesh, spin-polarised): 10 to 11 s each on 4 vCPUs (AMD EPYC).", "PBEsol+U search for the lowest filling of the orbitals (16 atoms, 2×2×2 k-mesh, spin-polarised, light settings): 13 s on 4 vCPUs (AMD EPYC).", "Together these used 6.1 vCPU-hours."]}}